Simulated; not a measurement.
{"formula": "Ni2PtAu", "space_group": "Pmmm", "property": "orbital make-up of the electronic states", "method": {"name": "r²SCAN, with Löwdin's projections of the states", "program": "our DFT code", "known_error": "In our tests on 61 crystals, our DFT code and VASP agreed within 0.05 eV on a centre and 1 point on a share nine times in ten, but another choice of orbitals often changes a share by 10 to 60% of itself, and typically moves a centre by 0.1 eV, or by 0.3 for an early metal's d and 0.7 for a metal's p."}, "notes": ["Our DFT code projects the states on free atoms' orbitals, made orthogonal by Löwdin's method, and our own script averages over energy, so counts and shares are approximate.", "A shell's centre is the mean energy of the middle 80% of its filled states, over all its element's atoms, and its marks are the means around their 10% and 90% points. Its count includes its share of the bonds, so a formally empty shell has one too.", "Energies are from the Fermi level, and states are counted down to −12 eV. A shell may have gaps between its marks, so its centre is a mean and needn't be a level. Weight in a distant band can pull a mark far out, and the centre too.", "Densities of states are of both spins, and are converged to about 5%, except beside narrow peaks and in dips. Those at the Fermi level are averaged over about 0.1 eV, so beside a steep edge they take in its tail.", "The rest of the states lies in shells that aren't named, such as most elements' outer s, or in no orbital, as between the atoms. Most metals' empty p shells aren't projected on, so their neighbours' counts and shares take in part of that weight.", "These states are calculated without spin–orbit coupling, which would split Au 5d and Pt 5d.", "The remaining notes are on the crystal's structure and ground state.", "r²SCAN can give a metal moments that are too large, or that the real one lacks, and can choose the wrong order."], "structure": {"cell": {"a": 2.758, "b": 3.601, "c": 5.502}, "sites": [["Ni", "2q", 0, 0, 0.2324], ["Pt", "1f", 0.5, 0.5, 0], ["Au", "1h", 0.5, 0.5, 0.5]], "relaxed_in": "r²SCAN", "starting_structure": "a calculated one from the Alexandria database"}, "values": {"filled_shells": {"Ni 3d": {"electrons_per_atom": 8.8, "centre_eV": -1.83, "lower_mark_eV": -4.2, "upper_mark_eV": -0.5}, "Pt 5d": {"electrons_per_atom": 9.1, "centre_eV": -3.59, "lower_mark_eV": -5.9, "upper_mark_eV": -0.9}, "Au 5d": {"electrons_per_atom": 9.7, "centre_eV": -4.81, "lower_mark_eV": -6.5, "upper_mark_eV": -2.2}}, "states_at_the_fermi_level_per_eV_per_atom": 0.91, "mean_states_per_eV_per_atom_in_ranges_from_the_fermi_level": {"−1.5 to 0 eV": 1.73, "−0.3 to 0 eV": 1.12, "0 to 0.3 eV": 0.78, "0 to 1.5 eV": 0.52}, "shares_at_the_fermi_level_percent": {"Ni 3d": 66, "Pt 5d": 17, "Au 5d": 6, "the rest": 11}, "states_at_the_fermi_level_per_eV_per_atom_of_its_element": {"Ni 3d": 1.2, "Pt 5d": 0.62, "Au 5d": 0.21}}, "ground_state": {"method": "r²SCAN", "program": "our DFT code", "energy_above_hull_meV_per_atom": 80, "magnetic_order": "ferromagnetic"}, "notes_on_the_results": {"notes": ["Within 1.5 eV of the Fermi level the density of states, per eV and atom and averaged over about 0.1 eV, is highest (2.24) at −1.15 eV. It stays above half of that from −2.88 to −0.18 eV, which reaches beyond those 1.5 eV. Within 1.5 eV of the Fermi level it is lowest (0.27) at +1.25 eV."]}, "run_times": {"this_property": ["Our DFT code, r²SCAN single point with density of states (4 atoms, 910 k-points, 5,184-point k-mesh for the density of states, spin-polarised): 29 s on 16 vCPUs (Intel Xeon)."]}}